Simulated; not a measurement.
{"formula": "C14H12InN5O8", "space_group": "Aea2", "property": "refractive index and optical absorption", "method": {"name": "r²SCAN+rVV10 by independent particles, moved to HSE06's gap, without excitons, local fields, phonons or spin–orbit coupling", "program": "dft", "known_error": "In our tests on 54 crystals with direct gaps over 1.2 eV, it missed the refractive index measured below the gap by 3% on average, while Abbe numbers were about a quarter too high, and absorption near the edge was often only half the measured."}, "notes": ["Local fields would lower the index and the absorption most for light polarised perpendicular to its layers. In our tests on four layered semiconductors, that index less the one within the layers was 0.2 to 0.6 too high, so a large birefringence may be half the real one, and a small one many times too small or of the wrong sign.", "Coordinates of k are in the reciprocal axes of the conventional cell.", "The remaining notes are on the crystal's structure and ground state.", "The gap in r²SCAN+rVV10 is typically 20 to 30% too narrow, by our tests."], "caution": "The crystal's structure or ground state is in some doubt; see the notes after the results.", "structure": {"cell": {"a": 10.732, "b": 12.05, "c": 12.915}, "sites": [["In", "4a", 0, 0, -0.0035], ["C", "8b", 0.0238, 0.1717, 0.1739], ["C", "8b", 0.0513, 0.2217, 0.2681], ["C", "8b", 0.0792, 0.2881, 0.603], ["C", "8b", 0.097, 0.4433, 0.0382], ["C", "8b", 0.15, 0.1788, 0.3237], ["C", "8b", 0.1781, 0.0352, 0.8361], ["C", "8b", 0.2121, 0.0873, 0.2821], ["O", "8b", 0.1057, 0.3489, 0.525], ["O", "8b", 0.1294, 0.1987, 0.6243], ["O", "8b", 0.1275, 0.4515, 0.3015], ["O", "8b", 0.145, 0.0864, 0.9191], ["N", "4a", 0, 0, 0.6007], ["N", "8b", 0.0875, 0.0837, 0.1406], ["N", "8b", 0.1795, 0.0395, 0.1931], ["H", "8b", -0.0019, 0.2918, 0.2956], ["H", "8b", 0.0432, 0.0579, 0.6466], ["H", "8b", 0.0516, 0.3871, 0.984], ["H", "8b", 0.1506, 0.0064, 0.4977], ["H", "8b", 0.1586, 0.3984, 0.0902], ["H", "8b", 0.1784, 0.2142, 0.3972]], "relaxed_in": "r²SCAN+rVV10", "starting_structure": "a measured one from the Crystallography Open Database"}, "values": {"refractive_index_at_long_wavelengths": 1.69, "electronic_permittivity": 2.85, "refractive_index_at_589_nm": 1.72, "refractive_index_at_589_nm_by_polarisation": {"along a": 1.7, "along b": 1.73, "along c": 1.73}, "birefringence_at_long_wavelengths": 0.036, "birefringence_at_589_nm": 0.037, "abbe_number": 30, "onset_of_direct_absorption_at_1_per_μm_eV": 4.38, "onset_above_band_gap_eV": 0.09, "onset_of_direct_absorption_at_10_per_μm_eV": 5.33, "direct_absorption_at_589_nm_per_μm": 0, "efficiency_of_an_ideal_solar_cell_0.5_μm_thick_by_direct_absorption_percent": 0.0}, "ground_state": {"method": "r²SCAN+rVV10", "program": "dft", "energy_above_hull_meV_per_atom": 241, "magnetic_order": "none"}, "notes_on_the_results": {"notes": ["Every transition is moved up by 1.24 eV, which makes the least direct gap 4.33 eV, as in HSE06. The band gap in HSE06 is 4.29 eV, and without phonons nothing is absorbed between the two.", "The transition across r²SCAN+rVV10's least direct gap, at the zone-boundary point k = (0, 0, 1), is weak: its Kane energy 2|p|²/m is 0.01 eV, as a mean over polarisations (0.04 along a, 0.00 along b and 0.00 along c). The first transition at that point whose mean Kane energy is 1 eV or more lies 1.64 eV higher.", "Some polarisation reaches 1 per μm at 4.36 eV, and at 4.62 eV all of them do, a spread of 0.26 eV. By axis, it is first reached at 4.36 eV along a, 4.38 eV along b and 4.62 eV along c. In between, the strongest absorption falls back to 1.5 per μm, at 4.58 eV.", "Up to 11 eV, the mean ε₂, smoothed by 0.1 eV, has 5 peaks, of which the lowest in energy and the most prominent are 0.45 at 4.8 eV, 3.7 at 6.1 eV, 6.4 at 6.5 eV and 2.0 at 8.0 eV.", "The onsets share the error of HSE06's gap. In our tests on crystals other than halides to which it gave 4 to 6 eV, HSE06 missed 14 measured band gaps by 0.4 eV on average, nearly always too narrow, and 28 edges of absorption by as much, either way.", "The remaining notes are on the crystal's structure and ground state.", "The crystal's relaxation moved far from the starting structure.", "Its cell's a ends 17% shorter than in the measured structure from which it began. The calculation leaves out thermal and zero-point expansion."]}, "run_times": {"this_property": ["HSE06 single point with band energies (80 atoms, 8 k-points, bands at 3 k-points): 74 s on 32 vCPUs (Intel Xeon).", "r²SCAN+rVV10 single point with independent-particle optics (80 atoms, 32 k-points, 352 bands, k·p interpolation between the k-points): 81 s on 16 vCPUs (AMD EPYC).", "r²SCAN+rVV10 single point with independent-particle optics (80 atoms, 32 k-points, 1 k-point for the optics, 113 empty bands): 83 s on 16 vCPUs (AMD EPYC).", "Together these used 83 vCPU-minutes."]}}